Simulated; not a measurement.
{"formula": "Ca2Bi2Se5", "space_group": "P-3m1", "property": "self-trapping of a carrier as a small polaron", "of": {"carrier": "electron"}, "method": {"name": "r²SCAN+rVV10 supercell at one k-point, searched from several distortions in PBEsol, with the carrier's self-interaction avoided by taking its energy from an orbital of the distorted, neutral cell and its forces from a run with a twentieth of it, and corrected for the cell's size", "program": "VASP 6.6.1, with our DFT code for the permittivities, and pydefect 0.10.1 for the correction", "known_error": "In 34 cases in oxides and halides, of which only three were free holes, it agreed with measurement on whether a carrier traps itself."}, "notes": ["A starting distortion around a single atom was calculated for Bi, and for no other element.", "Only a few of the crystal's bonds and sites were distorted, so a trap elsewhere isn't ruled out.", "The values leave out spin–orbit coupling.", "The remaining notes are on the crystal's structure and ground state.", "The ground state's two gaps alone don't show whether spin–orbit coupling has inverted the bands.", "Without spin–orbit coupling, the gap in r²SCAN+rVV10 of a compound of Pb, Bi or Po can be far wider than the real one, as it is in PbTe and Bi₂Te₃.", "With spin–orbit coupling a gap in r²SCAN+rVV10 is usually too narrow, unless the bands are inverted, so it needn't be nearer the real one than the gap without."], "values": {"trapping_energy_eV": 0.0}, "structure": {"cell": {"a": 4.163, "c": 16.638}, "sites": [["Ca", "2d", "1/3", "2/3", 0.1027], ["Bi", "2c", 0, 0, 0.3227], ["Se", "1a", 0, 0, 0], ["Se", "2d", "1/3", "2/3", 0.4147], ["Se", "2d", "1/3", "2/3", 0.7955]], "relaxed_in": "r²SCAN+rVV10", "starting_structure": "a calculated one, made by putting other elements into a structure from the Materials Project or the Crystallography Open Database and relaxing it with the learned potential PET-OMat"}, "ground_state": {"method": "r²SCAN+rVV10", "program": "our DFT code", "energy_above_hull_meV_per_atom": 15, "magnetic_order": "none"}, "notes_on_the_results": {"notes": ["The supercell has 63 atoms, and its images lie 11.0 Å apart. In that cell, at one mean-value k-point, away from Γ, VASP relaxed two starting distortions with PBEsol, in which none bound the electron, and then the likeliest of them with r²SCAN+rVV10. In r²SCAN+rVV10, at that k-point, the undistorted cell's lowest empty orbital is 70% on Bi and 25% on Se, counting only what lies within spheres about the atoms, which would miss much of it if it is s-like.", "No self-trapped electron was found. Held on and around one Bi (one with 6 Se neighbours), it costs 0.62 eV more than a free electron at the conduction-band bottom, and is on the verge of spreading out. So the trapping energy is given as 0. A large polaron, wider than the cell, isn't ruled out."]}, "run_times": {"this_property": ["Our DFT code, r²SCAN single point, 2 runs (9 atoms): 6 s (36 k-points) and 13 s (225 k-points) on 4 vCPUs (AMD EPYC).", "Our DFT code, r²SCAN single point with band energies, 2 runs (9 atoms, 36 k-points): 7 s (bands at 5 k-points) and 18 s (bands at 59 k-points) on 4 vCPUs (AMD EPYC).", "Our DFT code, r²SCAN DFPT Γ-point phonons, permittivity and Born charges with their ground state (9 atoms, 144 k-points, further k-points of its own for the field's response): 55 s on 16 vCPUs (AMD EPYC).", "pydefect, finite-size charge corrections: 7 s on 4 vCPUs (AMD EPYC)."]}}